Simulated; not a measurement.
{"formula": "AgCu4F8", "space_group": "C2/m", "property": "electric field gradients and quadrupole couplings", "method": {"name": "r²SCAN+U (U = 3 eV on Cu)", "program": "dft", "known_error": "In our tests on 74 crystals, none a known magnet or with a U, 83 quadrupole couplings lay typically 10% from the measured ones, but small ones can be far off, and in four salts with nearly degenerate d orbitals Fe's Mössbauer splittings were mostly 1.6 to 3 times too large."}, "notes": ["The gradients are for atoms at rest. Vzz is the tensor's principal value of largest size. A coupling is the size of eQVzz/h, for the isotope's tabulated quadrupole moment Q (Stone, IAEA, INDC(NDS)-0833, 2021). A site's number counts its element's sites in the structure's order.", "The gradients are those of the magnetic state, whose order, uneven filling of the orbitals or slight distortion can give a site a gradient or an asymmetry that the structure's symmetry forbids. Where it makes a site's atoms differ, the largest is given. An NQR line leaves out the hyperfine field of that order, which would split it.", "The remaining notes are on the crystal's structure and ground state.", "r²SCAN+U can choose the wrong magnetic order, or give one to a crystal that really has none."], "caution": "Some of these results are doubtful; see the notes after them.", "structure": {"cell": {"a": 11.101, "b": 5.937, "c": 7.5, "beta": 129.83}, "sites": [["Ag", "2a", 0, 0, 0], ["Cu", "4h", 0, 0.2519, 0.5], ["Cu", "4i", 0.2695, 0, 0.0077], ["F", "4i", 0.0116, 0, 0.3414], ["F", "4i", 0.4857, 0, 0.6576], ["F", "8j", 0.2332, 0.2408, 0.1577]], "relaxed_in": "r²SCAN+U (U = 3 eV on Cu)", "starting_structure": "a calculated one from the Alexandria database"}, "values": {"sites": {"Ag": {"Vzz_1e21_V_per_m2": 2.61, "asymmetry": 0.99}, "Cu1": {"Vzz_1e21_V_per_m2": -17.4, "asymmetry": 0.18, "Vzz_axis": "at 89° to its shortest bond (to F)", "isotope": "63Cu", "quadrupole_coupling_size_MHz": 92.7, "highest_NQR_line_MHz": 46.6}, "Cu2": {"Vzz_1e21_V_per_m2": -13.5, "asymmetry": 0.21, "Vzz_axis": "at 84° to its shortest bond (to F)", "isotope": "63Cu", "quadrupole_coupling_size_MHz": 71.7, "highest_NQR_line_MHz": 36.1}, "F1": {"Vzz_1e21_V_per_m2": -7.35, "asymmetry": 0.36}, "F2": {"Vzz_1e21_V_per_m2": -5.67, "asymmetry": 0.78}, "F3": {"Vzz_1e21_V_per_m2": 4.81, "asymmetry": 0.35}}}, "ground_state": {"method": "r²SCAN+U", "program": "dft", "energy_above_hull_meV_per_atom": 146, "magnetic_order": "ferromagnetic", "kind_of_order_is_decided_in_this_method": false}, "notes_on_the_results": {"notes": ["By Löwdin's projections, Cu1's d orbitals hold 9.30 electrons, and dxy + dx²−y² − (dxz + dyz)/2 − dz² is −0.64, with z along the axis of Vzz; Cu2's d orbitals hold 9.42 electrons, and dxy + dx²−y² − (dxz + dyz)/2 − dz² is −0.53, with z along the axis of Vzz. These counts move charge from anions to cations, so they compare only between sites with like neighbours, and to about 0.03 electron. A positive imbalance makes Vzz more positive, but uneven p orbitals, which aren't counted, often outweigh it.", "At Ag, F1, F2 and F3, a coarser mesh of k-points may change the gradient by up to a quarter, or by 0.04 × 10²¹ V/m² where it is small.", "Where the asymmetry is near 1, Vzz's sign and axis say little.", "The remaining notes are on the crystal's structure and ground state.", "The magnetic order is undecided, since the lowest states are too close to rank with confidence.", "The electrons with a U may settle in several states, and this is the lowest that a search found in this cell.", "The ground state's Fermi level lies less than 0.1 eV above a gap of about 1.8 eV, with 1 electron between them for every 13 atoms.", "The crystal comes out as a metal with its U, which suits insulators: a U favours moments, and an order of charges or orbitals that would open a gap can be missed."]}, "run_times": {"this_property": ["r²SCAN+U single point with electric field gradients, 2 runs (13 atoms, spin-polarised): 65 s (567 k-points) and 2.0 min (1,008 k-points) on 16 vCPUs (AMD EPYC).", "r²SCAN+U single point (13 atoms, 576 k-points, spin-polarised): 68 s on 16 vCPUs (AMD EPYC).", "Together these used 68 vCPU-minutes."]}}